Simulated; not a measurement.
{"formula": "K2Y2PaSe6", "space_group": "C2/m", "property": "band gap", "method": {"name": "HSE06, without phonons or spin–orbit coupling", "program": "dft", "known_error": "We have no test on such magnets, and in our tests on four magnetic dioxides of actinides HSE06 missed the measured gap by 0.3 eV on average."}, "notes": ["Spin–orbit coupling, which is left out, splits a partly filled f shell, and may change this gap markedly.", "Coordinates of k are in the reciprocal axes of the conventional cell.", "The remaining notes are on the crystal's structure and ground state.", "Few compounds of Pa have been made, so a missing competing phase is likelier than usual.", "A partly filled 5f shell has several states in r²SCAN, and a calculation can end in one that is up to 0.1 eV per atom above the lowest, with another gap and another ranking of the magnetic orders.", "r²SCAN puts the filled 5f levels of protactinium too high and the empty ones too low, so the real gap may be much wider than r²SCAN's.", "r²SCAN+rVV10 can choose the wrong magnetic order, or give one to a crystal that really has none."], "caution": "The crystal's structure or ground state is in some doubt; see the notes after the results.", "structure": {"cell": {"a": 7.205, "b": 12.474, "c": 8.041, "beta": 107.48}, "sites": [["K", "4g", 0, 0.1675, 0], ["Y", "4h", 0, 0.3335, 0.5], ["Pa", "2c", 0, 0, 0.5], ["Se", "4i", 0.2637, 0, 0.2948], ["Se", "8j", 0.2348, 0.1664, 0.7053]], "relaxed_in": "r²SCAN+rVV10", "starting_structure": "a calculated one from the Alexandria database"}, "values": {"band_gap_eV": 2.11, "gap_type": "direct", "valence_top_at": "zone-boundary point k = (0, 1, 0)", "conduction_bottom_at": "zone-boundary point k = (0, 1, 0)", "least_direct_gap_eV": 2.11, "band_gap_with_spin_orbit_eV": null}, "ground_state": {"method": "r²SCAN+rVV10", "program": "dft", "energy_above_hull_meV_per_atom": 14, "band_gap_eV": 0.78, "band_gap_with_spin_orbit_eV": 0.63, "magnetic_order": "ferromagnetic", "kind_of_order_is_decided_in_this_method": false}, "notes_on_the_results": {"notes": ["Both edges belong to the majority spin.", "The conduction bands are as low at the zone-boundary point k = (0.5, 0.5, −0.5), to within 0.01 eV.", "HSE06 with spin–orbit coupling isn't set up here for magnets. The change that the coupling makes in r²SCAN+rVV10 would leave a gap of 1.96 eV, but what it does to this partly filled shell there needn't hold in HSE06.", "The remaining notes are on the crystal's structure and ground state.", "The ground state's moments on protactinium are the spins alone, without the orbital moments that spin–orbit coupling brings. The real moments on protactinium, and their order, may be quite different, or they may vanish.", "The magnetic order is undecided, since the lowest states are too close to rank with confidence."]}, "run_times": {"this_property": ["HSE06 single point with band energies, 2 runs (11 atoms, 3×3×3 k-mesh, bands at 5 k-points, spin-polarised): 3.1 to 4.1 min each on 16 vCPUs (AMD EPYC).", "PBEsol+U single point, 2 runs (11 atoms, 8 k-points, spin-polarised): 13 s to 3.0 min each on 4 vCPUs (Intel Xeon).", "PBEsol+U search for the lowest filling of the orbitals (11 atoms, 8 k-points, spin-polarised, light settings): 20 s on 4 vCPUs (Intel Xeon).", "Together these used 2.2 vCPU-hours."]}}